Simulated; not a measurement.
{"formula": "Th2Rh5Ge2", "space_group": "P4/mmm", "property": "plasma frequency and Fermi velocity", "method": {"name": "r²SCAN", "program": "The DFT code and BoltzTraP2 26.3.1", "known_error": "In our tests on 28 metals, its plasma frequencies missed the measured ones by 13% in the median and were mostly too high, most of all in the magnets Fe and FeSn, at 1.7 and 2.6 times the measured."}, "notes": ["BoltzTraP2 interpolated the bands from 312 irreducible k-points. The sums over the Fermi surface are at 300 K, without spin–orbit coupling. The plasma frequency is Drude's, unscreened. All electrons are taken to have one mean free path λ, which isn't calculated. Correlations that make electrons heavier are left out."], "values": {"plasma_frequency_eV": 3.3, "rms_fermi_velocity_1e5_m_per_s": 4.8, "resistivity_times_mean_free_path_1e-16_ohm_m2": 24.1, "lowest_plasma_frequency_eV": 2.73, "highest_plasma_frequency_eV": 3.55, "resistivity_times_mean_free_path_along_best_axis_1e-16_ohm_m2": 19.6, "resistivity_times_mean_free_path_along_worst_axis_1e-16_ohm_m2": 44.1}, "structure": {"cell": {"a": 4.226, "c": 8.993}, "sites": [["Th", "1a", 0, 0, 0], ["Th", "1b", 0, 0, 0.5], ["Rh", "1c", 0.5, 0.5, 0], ["Rh", "4i", 0, 0.5, 0.2317], ["Ge", "2h", 0.5, 0.5, 0.3562]], "relaxed_in": "r²SCAN", "starting_structure": "a calculated one from the Alexandria database"}, "ground_state": {"method": "r²SCAN", "program": "dft", "energy_above_hull_meV_per_atom": 0, "magnetic_order": "none"}, "notes_on_the_results": {"notes": ["The plasma frequency is 3.55 eV in the ab plane and 2.73 along c, with a root mean square of 3.30. On their own k-mesh, these sums have 0.32 states per eV and atom at the Fermi level.", "The resistivity times λ is 19.6 × 10⁻¹⁶ Ω m² in the ab plane and 44.1 along c, with a harmonic mean of 24.1."]}, "run_times": {"this_property": ["r²SCAN single point with band energies, 2 runs (9 atoms, 294 k-points): 30 s (bands at 60 k-points) and 41 s (bands at 126 k-points) on 4 vCPUs (Intel Xeon).", "r²SCAN single point with band energies, 3 runs (9 atoms, 294 k-points): from 14 s (bands at 312 k-points) to 29 s (bands at 320 k-points) on 16 vCPUs (Intel Xeon), summing to 58 s.", "BoltzTraP2, band interpolation and Boltzmann transport, 3 runs (9 atoms): from 4 s (7 bands, 126 irreducible k-points) to 6 s (7 bands, 312 irreducible k-points) on 4 vCPUs (AMD EPYC), summing to 15 s.", "Together these used 21 vCPU-minutes."]}}